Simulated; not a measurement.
{"series": "Ir in place of an atom near conductors' faces", "what_changes": "the face and the site", "about": "These values are gathered from the members' own records, and the series may have further members that aren't given here. A pair of members is compared in the methods that have both. The methods disagree on it if two put it in opposite orders, each by more than any stated margin, and it's otherwise too close to tell if one is within that margin. Signs are counted likewise. A percentage is null where the mean size is within the margin. Agreement between methods doesn't show that they're right.", "quantities": [{"quantity": "the formation energy at the inner site, in eV", "methods_and_checks": ["Plane-wave PAW DFT in VASP 6.6.1, with its usual datasets at 450 eV. rev-vdW-DF2 made the structures, from the proposals of the learned potential PET-MAD. RPBE, BEEF-vdW and r²SCAN+rVV10 are single points on those, with all lengths scaled to each one's own lattice. The face is an ideal one, in a small cell with no other defect, and energies are electronic unless they say otherwise. The outer site is that element's outermost, and the inner one the deepest that was calculated on the same sublattice, each with its depth under the face's outermost atoms. B, C, N, O, P, S, the halogens, Ga, As, In and Sb are counted from their hydrides less H2, H from H2, Mn from its free atom, and the rest from their solids. Our check against measurements, mostly quoted ones, had only lone atoms in pure metals, with no halogen and only two on a lattice site. It added the interstitials' zero-point energies. For the deepest H's energy against the enthalpy of solution in the bulk, in 14 cases (H), rev-vdW-DF2 was off by a mean 0.11 eV (24% of their mean size), and by 21% in the changes between them, which met our mark. The first figure is 42% in RPBE, 52% in BEEF-vdW and 23% in r²SCAN+rVV10. For the face's state against the deepest, beside the enthalpy of segregation, in 15 cases (C, S, Si and H), rev-vdW-DF2 was off by a mean 0.29 eV (23% of their mean size), and by 56% in the changes between them, which missed our mark. The first figure is 25% in RPBE, 25% in BEEF-vdW and 30% in r²SCAN+rVV10. Those on a lattice site were off by 0.70 eV (50%) and 0.75 eV (79%), against measurements that we had marked beforehand as weak."], "members": [{"member": "Al at 0.0 and 4.1 Å in CoAl(110)", "note": "The state at 2.1 Å is 0.04 eV lower with spin in rev-vdW-DF2, with a moment of 3.8 μB. Every method's energy includes that gain, and the structure wasn't relaxed with it.", "rev-vdW-DF2": 2.29, "RPBE": 2.17, "BEEF-vdW": 2.3, "r²SCAN+rVV10": 2.69}, {"member": "Al at 0.0 and 4.2 Å in NiAl(110)", "rev-vdW-DF2": 1.36, "RPBE": 1.3, "BEEF-vdW": 1.36, "r²SCAN+rVV10": 1.53}, {"member": "Al at 0.0 and 4.2 Å in RuAl(110)", "rev-vdW-DF2": 2.06, "RPBE": 2.0, "BEEF-vdW": 2.1, "r²SCAN+rVV10": 2.25}, {"member": "Al at 0.0 and 4.3 Å in RhAl(110)", "rev-vdW-DF2": 3.66, "RPBE": 3.51, "BEEF-vdW": 3.52, "r²SCAN+rVV10": 3.97}, {"member": "Al at 0.0 and 4.4 Å in IrAl(110)", "rev-vdW-DF2": 4.01, "RPBE": 3.88, "BEEF-vdW": 3.92, "r²SCAN+rVV10": 4.41}, {"member": "Al at 0.0 and 4.7 Å in θ-CuAl₂(001)", "note": "At 0.0 Å the guest lies 0.9 Å off the site, beside or over the vacancy, rather than in it. The state at 0.0 Å may be a magnet, as its test with spin gave no usable energy.", "RPBE": -0.6}, {"member": "Al at 0.0 and 4.9 Å in Al₃Sc(111)"}, {"member": "Al at 0.0 and 5.3 Å in Al₃Ta(110)", "r²SCAN+rVV10": -0.07}, {"member": "Al at 0.0 and 5.4 Å in Al₃Ti(110)", "r²SCAN+rVV10": -0.5}, {"member": "Al at 0.0 and 5.5 Å in γ-TiAl(110)", "rev-vdW-DF2": -1.0, "BEEF-vdW": -0.92, "r²SCAN+rVV10": -1.02}, {"member": "Al at 0.0 and 5.7 Å in NiAl(100)", "note": "The clean slab may be a magnet, as its test with spin gave no usable energy.", "rev-vdW-DF2": 1.41, "RPBE": 1.35, "BEEF-vdW": 1.42, "r²SCAN+rVV10": 1.56}, {"member": "Al at 0.0 and 5.8 Å in RuAl(100)", "rev-vdW-DF2": 2.18, "RPBE": 2.09, "BEEF-vdW": 2.2, "r²SCAN+rVV10": 2.33}, {"member": "Co at 0.0 and 4.0 Å in Co(0001)", "rev-vdW-DF2": 0.2, "RPBE": 0.07, "r²SCAN+rVV10": 0.02}, {"member": "Co at 0.1 and 4.3 Å in CoSi(100)", "note": "The clean slab may be a magnet, as its test with spin gave no usable energy."}, {"member": "Co at 0.2 and 4.1 Å in CoAl(110)"}, {"member": "Co at 0.7 and 3.8 Å in CoSi₂(111)", "RPBE": 0.0}, {"member": "Cu at 0.0 and 3.7 Å in Cu(110)"}, {"member": "Cu at 0.0 and 4.1 Å in Cu(111)"}, {"member": "Cu at 1.0 and 3.5 Å in θ-CuAl₂(001)", "rev-vdW-DF2": -1.71, "RPBE": -1.78, "BEEF-vdW": -1.73, "r²SCAN+rVV10": -1.82}, {"member": "Mo at 0.0 and 4.0 Å in Mo(321)"}, {"member": "Mo at 0.0 and 4.4 Å in Mo(110)"}, {"member": "Mo at 0.0 and 4.6 Å in Mo(100)", "rev-vdW-DF2": 0.06, "RPBE": 0.08, "BEEF-vdW": 0.08, "r²SCAN+rVV10": 0.04}, {"member": "Mo at 0.6 and 4.1 Å in Mo₃Si(110)"}, {"member": "Mo at 1.1 and 5.0 Å in tetragonal MoSi₂(112)"}, {"member": "Mo at 1.2 and 4.6 Å in hexagonal MoSi₂(10-11)", "r²SCAN+rVV10": 0.6}, {"member": "N at 0.0 and 4.3 Å in TiN(100)", "note": "At 0.0 Å the guest lies 1.1 Å off the site, beside or over the vacancy, rather than in it. The state at 0.0 Å may be a magnet, as its test with spin gave no usable energy.", "rev-vdW-DF2": 7.21, "RPBE": 6.23, "BEEF-vdW": 6.75, "r²SCAN+rVV10": 7.28}, {"member": "Nb at 0.7 and 4.1 Å in NbSi₂(10-12)", "rev-vdW-DF2": 1.03, "RPBE": 0.96, "BEEF-vdW": 0.99, "r²SCAN+rVV10": 1.08}, {"member": "Ni at 0.0 and 4.0 Å in Ni(111)", "RPBE": 0.05, "BEEF-vdW": 0.1, "r²SCAN+rVV10": 0.07}, {"member": "Ni at 0.1 and 5.0 Å in NiSi(010)"}, {"member": "Ni at 0.2 and 4.2 Å in NiAl(110)"}, {"member": "Ni at 0.3 and 4.0 Å in NiSi(111)", "RPBE": -0.4}, {"member": "Ni at 0.7 and 3.8 Å in NiSi₂(111)", "r²SCAN+rVV10": -0.7}, {"member": "Ni at 1.4 and 4.3 Å in NiAl(100)", "note": "The clean slab may be a magnet, as its test with spin gave no usable energy."}, {"member": "Pd at 0.0 and 3.9 Å in Pd(100)"}, {"member": "Pd at 0.0 and 4.5 Å in Pd(111)"}, {"member": "Pt at 0.0 and 4.6 Å in Pt(111)", "rev-vdW-DF2": 0.2}, {"member": "Rh at 0.0 and 3.7 Å in Rh(100)", "rev-vdW-DF2": -0.07, "RPBE": -0.06, "BEEF-vdW": -0.04, "r²SCAN+rVV10": -0.07}, {"member": "Rh at 0.0 and 4.3 Å in Rh(111)", "rev-vdW-DF2": -0.08, "RPBE": -0.07, "BEEF-vdW": -0.06, "r²SCAN+rVV10": -0.08}, {"member": "Rh at 0.0 and 4.5 Å in Rh(211)", "rev-vdW-DF2": -0.08, "RPBE": -0.07, "BEEF-vdW": -0.06, "r²SCAN+rVV10": -0.08}, {"member": "Rh at 0.0 and 5.2 Å in Rh(110)", "rev-vdW-DF2": -0.06, "RPBE": -0.06, "BEEF-vdW": -0.04, "r²SCAN+rVV10": -0.06}, {"member": "Rh at 0.2 and 4.3 Å in RhAl(110)", "note": "The state at 4.3 Å may be a magnet, as its test with spin gave no usable energy."}, {"member": "Rh at 0.5 and 3.3 Å in MnP-type RhSi(011)", "r²SCAN+rVV10": 0.2}, {"member": "Ru at 0.0 and 3.9 Å in Ru(10-15)"}, {"member": "Ru at 0.0 and 4.2 Å in Ru(0001)"}, {"member": "Ru at 0.0 and 4.2 Å in RuAl(110)"}, {"member": "Ru at 0.0 and 4.4 Å in Ru(10-11)"}, {"member": "Ru at 0.0 and 4.6 Å in Ru(10-10)"}, {"member": "Ru at 1.3 and 4.3 Å in RuAl(100)", "note": "The state at 4.3 Å may be a magnet, as its test with spin gave no usable energy."}, {"member": "Sc at 0.2 and 4.9 Å in Al₃Sc(111)", "rev-vdW-DF2": 1.39, "RPBE": 1.17, "BEEF-vdW": 1.29, "r²SCAN+rVV10": 1.48}, {"member": "Si at 0.0 and 3.2 Å in Mo₃Si(110)"}, {"member": "Si at 0.0 and 4.1 Å in NbSi₂(10-12)", "note": "At 0.0 Å the guest lies 1.4 Å off the site, beside or over the vacancy, rather than in it.", "rev-vdW-DF2": 1.45, "RPBE": 1.37, "BEEF-vdW": 1.46, "r²SCAN+rVV10": 1.54}, {"member": "Si at 0.0 and 4.2 Å in MnP-type RhSi(011)", "rev-vdW-DF2": 3.72, "RPBE": 3.59, "BEEF-vdW": 3.55, "r²SCAN+rVV10": 3.96}, {"member": "Si at 0.0 and 4.2 Å in TaSi₂(10-12)", "note": "At 0.0 Å the guest lies 1.4 Å off the site, beside or over the vacancy, rather than in it.", "rev-vdW-DF2": 1.25, "RPBE": 1.15, "BEEF-vdW": 1.26, "r²SCAN+rVV10": 1.34}, {"member": "Si at 0.0 and 4.4 Å in C54-TiSi₂(111)", "note": "The state at 0.6 Å isn't the lowest that was found. A structure with one of the film's atoms moved by over 1.5 Å lies 0.33 eV lower, in rev-vdW-DF2 on the structures' mesh, and such structures weren't sought for themselves.", "r²SCAN+rVV10": 0.5}, {"member": "Si at 0.0 and 4.4 Å in CoSi(100)", "note": "The clean slab may be a magnet, as its test with spin gave no usable energy.", "rev-vdW-DF2": 2.5, "RPBE": 2.42, "BEEF-vdW": 2.52, "r²SCAN+rVV10": 2.77}, {"member": "Si at 0.0 and 4.4 Å in tetragonal MoSi₂(112)", "note": "At 0.0 Å the guest lies 0.8 Å off the site, beside or over the vacancy, rather than in it. The state at 0.0 Å has a whole plane of the film shifted sideways by 0.3 Å, so its energy may depend on the slab's size. The state at 0.5 Å isn't the lowest that was found. A structure with one of the film's atoms moved by over 1.5 Å lies 0.42 eV lower, in rev-vdW-DF2 on the structures' mesh, and such structures weren't sought for themselves.", "rev-vdW-DF2": 2.62, "RPBE": 2.56, "BEEF-vdW": 2.64, "r²SCAN+rVV10": 2.9}, {"member": "Si at 0.0 and 4.4 Å in tetragonal WSi₂(112)", "note": "At 0.0 Å the guest lies 1.0 Å off the site, beside or over the vacancy, rather than in it. The state at 0.0 Å isn't the lowest that was found. A structure with the guest over 2.4 Å from the site lies 1.10 eV lower, in rev-vdW-DF2 on the structures' mesh, and such structures weren't sought for themselves.", "rev-vdW-DF2": 2.29, "RPBE": 2.22, "BEEF-vdW": 2.3, "r²SCAN+rVV10": 2.55}, {"member": "Si at 0.0 and 4.5 Å in IrSi(011)", "note": "The state at 1.5 Å has a whole plane of the film shifted sideways by 0.3 Å, so its energy may depend on the slab's size. The state at 2.7 Å has a whole plane of the film shifted sideways by 0.4 Å, so its energy may depend on the slab's size. The state at 4.5 Å has a whole plane of the film shifted sideways by 0.5 Å, so its energy may depend on the slab's size.", "rev-vdW-DF2": 3.15, "RPBE": 3.06, "BEEF-vdW": 3.19, "r²SCAN+rVV10": 3.37}, {"member": "Si at 0.0 and 4.5 Å in hexagonal MoSi₂(10-11)", "note": "The state at 0.0 Å isn't the lowest that was found. A structure with one of the film's atoms moved by over 1.5 Å lies 0.57 eV lower, in rev-vdW-DF2 on the structures' mesh, and such structures weren't sought for themselves.", "rev-vdW-DF2": 1.76, "RPBE": 1.71, "BEEF-vdW": 1.81, "r²SCAN+rVV10": 1.93}, {"member": "Si at 0.0 and 4.5 Å in tetragonal MoSi₂(110)", "rev-vdW-DF2": 2.79, "RPBE": 2.73, "BEEF-vdW": 2.84, "r²SCAN+rVV10": 3.12}, {"member": "Si at 0.0 and 4.6 Å in C54-TiSi₂(131)", "note": "The state at 0.0 Å isn't the lowest that was found. A structure with one of the film's atoms moved by over 1.5 Å lies 0.09 eV lower, in rev-vdW-DF2 on the structures' mesh, and such structures weren't sought for themselves. The state at 0.5 Å isn't the lowest that was found. A structure with one of the film's atoms moved by over 1.5 Å lies 0.36 eV lower, in rev-vdW-DF2 on the structures' mesh, and such structures weren't sought for themselves.", "rev-vdW-DF2": 1.0, "BEEF-vdW": 1.03, "r²SCAN+rVV10": 1.03}, {"member": "Si at 0.0 and 4.6 Å in NiSi₂(111)", "note": "At 0.0 Å the guest lies 2.2 Å off the site, beside or over the vacancy, rather than in it.", "rev-vdW-DF2": -0.09, "r²SCAN+rVV10": 0.07}, {"member": "Si at 0.0 and 4.9 Å in NiSi(111)", "note": "At 0.0 Å the guest lies 1.0 Å off the site, beside or over the vacancy, rather than in it. The state at 0.0 Å has one of the film's atoms 1.5 Å off its site, so its energy includes that rearrangement. The state at 2.5 Å has a whole plane of the film shifted sideways by 0.3 Å, so its energy may depend on the slab's size.", "rev-vdW-DF2": 2.1, "RPBE": 1.9, "BEEF-vdW": 1.84, "r²SCAN+rVV10": 2.17}, {"member": "Si at 0.0 and 5.0 Å in NiSi(010)", "note": "The state at 0.0 Å has one of the film's atoms 1.2 Å off its site, so its energy includes that rearrangement. The state at 1.6 Å has one of the film's atoms 1.5 Å off its site, so its energy includes that rearrangement. The state at 1.6 Å isn't the lowest that was found. A structure with one of the film's atoms moved by over 1.5 Å lies 0.22 eV lower, in rev-vdW-DF2 on the structures' mesh, and such structures weren't sought for themselves.", "rev-vdW-DF2": 2.37, "RPBE": 2.19, "BEEF-vdW": 2.17, "r²SCAN+rVV10": 2.47}, {"member": "Si at 0.0 and 5.0 Å in TiSi(210)", "r²SCAN+rVV10": 0.7}, {"member": "Si at 0.0 and 5.1 Å in Ti₅Si₃(0001)", "note": "The state at 2.6 Å wasn't fully relaxed, and has a force of 0.10 eV/Å. The state at 5.1 Å may be a magnet, as its test with spin gave no usable energy."}, {"member": "Si at 0.0 and 5.4 Å in C49-TiSi₂(021)"}, {"member": "Si at 0.0 and 6.1 Å in CoSi₂(111)", "note": "At 0.0 Å the guest lies 2.1 Å off the site, beside or over the vacancy, rather than in it."}, {"member": "Si at 0.6 and 3.5 Å in δ-Ni₂Si(100)", "note": "The clean slab may be a magnet, as its test with spin gave no usable energy. The state at 3.1 Å has a whole plane of the film shifted sideways by 0.4 Å, so its energy may depend on the slab's size.", "rev-vdW-DF2": 2.75, "RPBE": 2.6, "BEEF-vdW": 2.7, "r²SCAN+rVV10": 2.99}, {"member": "Ta at 0.0 and 4.6 Å in Ta(110)", "rev-vdW-DF2": -1.91, "RPBE": -1.84, "BEEF-vdW": -1.83, "r²SCAN+rVV10": -2.08}, {"member": "Ta at 0.8 and 4.2 Å in TaSi₂(10-12)", "rev-vdW-DF2": 1.1, "RPBE": 1.04, "BEEF-vdW": 1.09, "r²SCAN+rVV10": 1.17}, {"member": "Ta at 1.3 and 4.0 Å in Al₃Ta(110)", "r²SCAN+rVV10": -0.04}, {"member": "Ti at 0.0 and 4.5 Å in Ti(0001)", "note": "The clean slab is 0.02 eV lower with spin in rev-vdW-DF2, with a moment of 5.1 μB. Every method's energy includes that gain, and the structure wasn't relaxed with it.", "rev-vdW-DF2": -1.49, "RPBE": -1.35, "BEEF-vdW": -1.36, "r²SCAN+rVV10": -1.55}, {"member": "Ti at 0.0 and 4.6 Å in C54-TiSi₂(131)", "RPBE": 0.4}, {"member": "Ti at 0.2 and 4.2 Å in TiN(100)", "rev-vdW-DF2": 6.93, "RPBE": 6.64, "BEEF-vdW": 6.68, "r²SCAN+rVV10": 7.07}, {"member": "Ti at 0.2 and 5.1 Å in Ti₅Si₃(0001)", "rev-vdW-DF2": 0.4}, {"member": "Ti at 1.0 and 4.5 Å in C49-TiSi₂(021)", "rev-vdW-DF2": 2.21, "RPBE": 2.03, "BEEF-vdW": 2.13, "r²SCAN+rVV10": 2.33}, {"member": "Ti at 1.0 and 4.7 Å in C54-TiSi₂(111)", "rev-vdW-DF2": 1.02, "RPBE": 0.9, "BEEF-vdW": 0.92, "r²SCAN+rVV10": 1.02}, {"member": "Ti at 1.3 and 4.0 Å in Al₃Ti(110)"}, {"member": "Ti at 1.3 and 4.2 Å in γ-TiAl(110)"}, {"member": "W at 0.0 and 4.4 Å in W(110)", "rev-vdW-DF2": 0.7, "RPBE": 0.7}, {"member": "W at 0.0 and 4.6 Å in W(100)", "RPBE": 0.5}, {"member": "W at 1.2 and 5.1 Å in tetragonal WSi₂(112)", "rev-vdW-DF2": 0.1, "RPBE": 0.08, "r²SCAN+rVV10": 0.1}, {"member": "Zr at 1.1 and 4.6 Å in ZrSi₂(021)", "rev-vdW-DF2": 2.84, "RPBE": 2.62, "BEEF-vdW": 2.72, "r²SCAN+rVV10": 2.99}]}, {"quantity": "the energy at the outer site over that at the inner, in eV", "methods_and_checks": ["Plane-wave PAW DFT in VASP 6.6.1, with its usual datasets at 450 eV. rev-vdW-DF2 made the structures, from the proposals of the learned potential PET-MAD. RPBE, BEEF-vdW and r²SCAN+rVV10 are single points on those, with all lengths scaled to each one's own lattice. The face is an ideal one, in a small cell with no other defect, and energies are electronic unless they say otherwise. The outer site is that element's outermost, and the inner one the deepest that was calculated on the same sublattice, each with its depth under the face's outermost atoms. B, C, N, O, P, S, the halogens, Ga, As, In and Sb are counted from their hydrides less H2, H from H2, Mn from its free atom, and the rest from their solids. Our check against measurements, mostly quoted ones, had only lone atoms in pure metals, with no halogen and only two on a lattice site. It added the interstitials' zero-point energies. For the deepest H's energy against the enthalpy of solution in the bulk, in 14 cases (H), rev-vdW-DF2 was off by a mean 0.11 eV (24% of their mean size), and by 21% in the changes between them, which met our mark. The first figure is 42% in RPBE, 52% in BEEF-vdW and 23% in r²SCAN+rVV10. For the face's state against the deepest, beside the enthalpy of segregation, in 15 cases (C, S, Si and H), rev-vdW-DF2 was off by a mean 0.29 eV (23% of their mean size), and by 56% in the changes between them, which missed our mark. The first figure is 25% in RPBE, 25% in BEEF-vdW and 30% in r²SCAN+rVV10. Those on a lattice site were off by 0.70 eV (50%) and 0.75 eV (79%), against measurements that we had marked beforehand as weak."], "members": [{"member": "Al at 0.0 and 4.1 Å in CoAl(110)", "note": "The state at 2.1 Å is 0.04 eV lower with spin in rev-vdW-DF2, with a moment of 3.8 μB. Every method's energy includes that gain, and the structure wasn't relaxed with it.", "RPBE": -0.66}, {"member": "Al at 0.0 and 4.2 Å in NiAl(110)", "rev-vdW-DF2": 0.37}, {"member": "Al at 0.0 and 4.2 Å in RuAl(110)", "rev-vdW-DF2": -0.2}, {"member": "Al at 0.0 and 4.3 Å in RhAl(110)", "RPBE": -0.75, "r²SCAN+rVV10": -0.8}, {"member": "Al at 0.0 and 4.4 Å in IrAl(110)", "RPBE": -1.09, "BEEF-vdW": -1.08, "r²SCAN+rVV10": -1.2}, {"member": "Al at 0.0 and 4.7 Å in θ-CuAl₂(001)", "note": "At 0.0 Å the guest lies 0.9 Å off the site, beside or over the vacancy, rather than in it. The state at 0.0 Å may be a magnet, as its test with spin gave no usable energy.", "rev-vdW-DF2": 0.02, "RPBE": -0.09, "BEEF-vdW": -0.08, "r²SCAN+rVV10": 0.05}, {"member": "Al at 0.0 and 4.9 Å in Al₃Sc(111)", "rev-vdW-DF2": 0.5, "r²SCAN+rVV10": 0.5}, {"member": "Al at 0.0 and 5.3 Å in Al₃Ta(110)"}, {"member": "Al at 0.0 and 5.4 Å in Al₃Ti(110)", "rev-vdW-DF2": 0.37, "BEEF-vdW": 0.2}, {"member": "Al at 0.0 and 5.5 Å in γ-TiAl(110)", "rev-vdW-DF2": 0.5}, {"member": "Al at 0.0 and 5.7 Å in NiAl(100)", "note": "The clean slab may be a magnet, as its test with spin gave no usable energy.", "rev-vdW-DF2": -1.34, "RPBE": -1.42, "BEEF-vdW": -1.45, "r²SCAN+rVV10": -1.44}, {"member": "Al at 0.0 and 5.8 Å in RuAl(100)", "RPBE": 0.05, "BEEF-vdW": -0.08}, {"member": "Co at 0.0 and 4.0 Å in Co(0001)", "BEEF-vdW": -0.2}, {"member": "Co at 0.1 and 4.3 Å in CoSi(100)", "note": "The clean slab may be a magnet, as its test with spin gave no usable energy.", "RPBE": -0.6}, {"member": "Co at 0.2 and 4.1 Å in CoAl(110)", "BEEF-vdW": -0.37}, {"member": "Co at 0.7 and 3.8 Å in CoSi₂(111)", "BEEF-vdW": -0.37}, {"member": "Cu at 0.0 and 3.7 Å in Cu(110)", "rev-vdW-DF2": 1.03}, {"member": "Cu at 0.0 and 4.1 Å in Cu(111)", "RPBE": 0.3}, {"member": "Cu at 1.0 and 3.5 Å in θ-CuAl₂(001)"}, {"member": "Mo at 0.0 and 4.0 Å in Mo(321)", "rev-vdW-DF2": -0.92, "RPBE": -1.01, "BEEF-vdW": -1.01, "r²SCAN+rVV10": -1.01}, {"member": "Mo at 0.0 and 4.4 Å in Mo(110)"}, {"member": "Mo at 0.0 and 4.6 Å in Mo(100)", "rev-vdW-DF2": -1.1, "RPBE": -1.15, "BEEF-vdW": -1.17, "r²SCAN+rVV10": -1.04}, {"member": "Mo at 0.6 and 4.1 Å in Mo₃Si(110)", "rev-vdW-DF2": -0.79, "BEEF-vdW": -0.8, "r²SCAN+rVV10": -0.79}, {"member": "Mo at 1.1 and 5.0 Å in tetragonal MoSi₂(112)", "rev-vdW-DF2": -0.66}, {"member": "Mo at 1.2 and 4.6 Å in hexagonal MoSi₂(10-11)", "RPBE": -0.9}, {"member": "N at 0.0 and 4.3 Å in TiN(100)", "note": "At 0.0 Å the guest lies 1.1 Å off the site, beside or over the vacancy, rather than in it. The state at 0.0 Å may be a magnet, as its test with spin gave no usable energy.", "rev-vdW-DF2": -4.53, "RPBE": -4.41, "BEEF-vdW": -4.56, "r²SCAN+rVV10": -4.57}, {"member": "Nb at 0.7 and 4.1 Å in NbSi₂(10-12)", "rev-vdW-DF2": -1.22, "RPBE": -1.21, "BEEF-vdW": -1.25, "r²SCAN+rVV10": -1.33}, {"member": "Ni at 0.0 and 4.0 Å in Ni(111)", "rev-vdW-DF2": -0.05, "RPBE": -0.04, "BEEF-vdW": -0.03, "r²SCAN+rVV10": -0.06}, {"member": "Ni at 0.1 and 5.0 Å in NiSi(010)"}, {"member": "Ni at 0.2 and 4.2 Å in NiAl(110)"}, {"member": "Ni at 0.3 and 4.0 Å in NiSi(111)", "rev-vdW-DF2": -0.2}, {"member": "Ni at 0.7 and 3.8 Å in NiSi₂(111)"}, {"member": "Ni at 1.4 and 4.3 Å in NiAl(100)", "note": "The clean slab may be a magnet, as its test with spin gave no usable energy."}, {"member": "Pd at 0.0 and 3.9 Å in Pd(100)"}, {"member": "Pd at 0.0 and 4.5 Å in Pd(111)"}, {"member": "Pt at 0.0 and 4.6 Å in Pt(111)"}, {"member": "Rh at 0.0 and 3.7 Å in Rh(100)"}, {"member": "Rh at 0.0 and 4.3 Å in Rh(111)"}, {"member": "Rh at 0.0 and 4.5 Å in Rh(211)"}, {"member": "Rh at 0.0 and 5.2 Å in Rh(110)"}, {"member": "Rh at 0.2 and 4.3 Å in RhAl(110)", "note": "The state at 4.3 Å may be a magnet, as its test with spin gave no usable energy.", "rev-vdW-DF2": 0.0, "RPBE": -0.01, "BEEF-vdW": 0.0, "r²SCAN+rVV10": 0.0}, {"member": "Rh at 0.5 and 3.3 Å in MnP-type RhSi(011)", "rev-vdW-DF2": 0.04, "RPBE": 0.02, "BEEF-vdW": 0.03, "r²SCAN+rVV10": 0.04}, {"member": "Ru at 0.0 and 3.9 Å in Ru(10-15)", "rev-vdW-DF2": -0.09}, {"member": "Ru at 0.0 and 4.2 Å in Ru(0001)", "rev-vdW-DF2": -0.1, "BEEF-vdW": -0.1}, {"member": "Ru at 0.0 and 4.2 Å in RuAl(110)", "rev-vdW-DF2": 0.03, "RPBE": 0.02, "BEEF-vdW": 0.02, "r²SCAN+rVV10": 0.06}, {"member": "Ru at 0.0 and 4.4 Å in Ru(10-11)", "rev-vdW-DF2": -0.16, "BEEF-vdW": -0.16}, {"member": "Ru at 0.0 and 4.6 Å in Ru(10-10)", "rev-vdW-DF2": -0.1}, {"member": "Ru at 1.3 and 4.3 Å in RuAl(100)", "note": "The state at 4.3 Å may be a magnet, as its test with spin gave no usable energy."}, {"member": "Sc at 0.2 and 4.9 Å in Al₃Sc(111)", "rev-vdW-DF2": -1.01, "BEEF-vdW": -1.04, "r²SCAN+rVV10": -1.18}, {"member": "Si at 0.0 and 3.2 Å in Mo₃Si(110)"}, {"member": "Si at 0.0 and 4.1 Å in NbSi₂(10-12)", "note": "At 0.0 Å the guest lies 1.4 Å off the site, beside or over the vacancy, rather than in it.", "rev-vdW-DF2": 0.04, "RPBE": -0.16, "BEEF-vdW": -0.2, "r²SCAN+rVV10": -0.06}, {"member": "Si at 0.0 and 4.2 Å in MnP-type RhSi(011)", "RPBE": -0.8}, {"member": "Si at 0.0 and 4.2 Å in TaSi₂(10-12)", "note": "At 0.0 Å the guest lies 1.4 Å off the site, beside or over the vacancy, rather than in it.", "RPBE": 0.07, "BEEF-vdW": 0.04}, {"member": "Si at 0.0 and 4.4 Å in C54-TiSi₂(111)", "note": "The state at 0.6 Å isn't the lowest that was found. A structure with one of the film's atoms moved by over 1.5 Å lies 0.33 eV lower, in rev-vdW-DF2 on the structures' mesh, and such structures weren't sought for themselves.", "rev-vdW-DF2": 0.16, "RPBE": 0.1, "BEEF-vdW": 0.02}, {"member": "Si at 0.0 and 4.4 Å in CoSi(100)", "note": "The clean slab may be a magnet, as its test with spin gave no usable energy."}, {"member": "Si at 0.0 and 4.4 Å in tetragonal MoSi₂(112)", "note": "At 0.0 Å the guest lies 0.8 Å off the site, beside or over the vacancy, rather than in it. The state at 0.0 Å has a whole plane of the film shifted sideways by 0.3 Å, so its energy may depend on the slab's size. The state at 0.5 Å isn't the lowest that was found. A structure with one of the film's atoms moved by over 1.5 Å lies 0.42 eV lower, in rev-vdW-DF2 on the structures' mesh, and such structures weren't sought for themselves.", "rev-vdW-DF2": -1.41, "RPBE": -1.57, "BEEF-vdW": -1.6, "r²SCAN+rVV10": -1.66}, {"member": "Si at 0.0 and 4.4 Å in tetragonal WSi₂(112)", "note": "At 0.0 Å the guest lies 1.0 Å off the site, beside or over the vacancy, rather than in it. The state at 0.0 Å isn't the lowest that was found. A structure with the guest over 2.4 Å from the site lies 1.10 eV lower, in rev-vdW-DF2 on the structures' mesh, and such structures weren't sought for themselves.", "rev-vdW-DF2": -1.23, "RPBE": -1.36, "BEEF-vdW": -1.4, "r²SCAN+rVV10": -1.54}, {"member": "Si at 0.0 and 4.5 Å in IrSi(011)", "note": "The state at 1.5 Å has a whole plane of the film shifted sideways by 0.3 Å, so its energy may depend on the slab's size. The state at 2.7 Å has a whole plane of the film shifted sideways by 0.4 Å, so its energy may depend on the slab's size. The state at 4.5 Å has a whole plane of the film shifted sideways by 0.5 Å, so its energy may depend on the slab's size.", "r²SCAN+rVV10": -0.6}, {"member": "Si at 0.0 and 4.5 Å in hexagonal MoSi₂(10-11)", "note": "The state at 0.0 Å isn't the lowest that was found. A structure with one of the film's atoms moved by over 1.5 Å lies 0.57 eV lower, in rev-vdW-DF2 on the structures' mesh, and such structures weren't sought for themselves."}, {"member": "Si at 0.0 and 4.5 Å in tetragonal MoSi₂(110)", "rev-vdW-DF2": -2.94, "RPBE": -2.99, "BEEF-vdW": -3.08, "r²SCAN+rVV10": -3.25}, {"member": "Si at 0.0 and 4.6 Å in C54-TiSi₂(131)", "note": "The state at 0.0 Å isn't the lowest that was found. A structure with one of the film's atoms moved by over 1.5 Å lies 0.09 eV lower, in rev-vdW-DF2 on the structures' mesh, and such structures weren't sought for themselves. The state at 0.5 Å isn't the lowest that was found. A structure with one of the film's atoms moved by over 1.5 Å lies 0.36 eV lower, in rev-vdW-DF2 on the structures' mesh, and such structures weren't sought for themselves.", "rev-vdW-DF2": -0.37}, {"member": "Si at 0.0 and 4.6 Å in NiSi₂(111)", "note": "At 0.0 Å the guest lies 2.2 Å off the site, beside or over the vacancy, rather than in it.", "rev-vdW-DF2": 0.88}, {"member": "Si at 0.0 and 4.9 Å in NiSi(111)", "note": "At 0.0 Å the guest lies 1.0 Å off the site, beside or over the vacancy, rather than in it. The state at 0.0 Å has one of the film's atoms 1.5 Å off its site, so its energy includes that rearrangement. The state at 2.5 Å has a whole plane of the film shifted sideways by 0.3 Å, so its energy may depend on the slab's size.", "RPBE": -1.03}, {"member": "Si at 0.0 and 5.0 Å in NiSi(010)", "note": "The state at 0.0 Å has one of the film's atoms 1.2 Å off its site, so its energy includes that rearrangement. The state at 1.6 Å has one of the film's atoms 1.5 Å off its site, so its energy includes that rearrangement. The state at 1.6 Å isn't the lowest that was found. A structure with one of the film's atoms moved by over 1.5 Å lies 0.22 eV lower, in rev-vdW-DF2 on the structures' mesh, and such structures weren't sought for themselves.", "rev-vdW-DF2": -0.88, "RPBE": -1.08, "BEEF-vdW": -1.11}, {"member": "Si at 0.0 and 5.0 Å in TiSi(210)", "BEEF-vdW": 0.09}, {"member": "Si at 0.0 and 5.1 Å in Ti₅Si₃(0001)", "note": "The state at 2.6 Å wasn't fully relaxed, and has a force of 0.10 eV/Å. The state at 5.1 Å may be a magnet, as its test with spin gave no usable energy.", "r²SCAN+rVV10": -0.1}, {"member": "Si at 0.0 and 5.4 Å in C49-TiSi₂(021)"}, {"member": "Si at 0.0 and 6.1 Å in CoSi₂(111)", "note": "At 0.0 Å the guest lies 2.1 Å off the site, beside or over the vacancy, rather than in it.", "RPBE": 0.0, "BEEF-vdW": -0.06}, {"member": "Si at 0.6 and 3.5 Å in δ-Ni₂Si(100)", "note": "The clean slab may be a magnet, as its test with spin gave no usable energy. The state at 3.1 Å has a whole plane of the film shifted sideways by 0.4 Å, so its energy may depend on the slab's size."}, {"member": "Ta at 0.0 and 4.6 Å in Ta(110)", "BEEF-vdW": 0.1}, {"member": "Ta at 0.8 and 4.2 Å in TaSi₂(10-12)", "rev-vdW-DF2": -1.28, "RPBE": -1.26, "BEEF-vdW": -1.31, "r²SCAN+rVV10": -1.36}, {"member": "Ta at 1.3 and 4.0 Å in Al₃Ta(110)", "rev-vdW-DF2": 0.09, "BEEF-vdW": 0.09, "r²SCAN+rVV10": 0.06}, {"member": "Ti at 0.0 and 4.5 Å in Ti(0001)", "note": "The clean slab is 0.02 eV lower with spin in rev-vdW-DF2, with a moment of 5.1 μB. Every method's energy includes that gain, and the structure wasn't relaxed with it.", "rev-vdW-DF2": -0.16}, {"member": "Ti at 0.0 and 4.6 Å in C54-TiSi₂(131)", "rev-vdW-DF2": -1.21, "RPBE": -1.2, "BEEF-vdW": -1.2, "r²SCAN+rVV10": -1.23}, {"member": "Ti at 0.2 and 4.2 Å in TiN(100)", "rev-vdW-DF2": -1.41, "RPBE": -1.46, "BEEF-vdW": -1.44, "r²SCAN+rVV10": -1.52}, {"member": "Ti at 0.2 and 5.1 Å in Ti₅Si₃(0001)", "rev-vdW-DF2": -1.04, "BEEF-vdW": -1.03, "r²SCAN+rVV10": -1.1}, {"member": "Ti at 1.0 and 4.5 Å in C49-TiSi₂(021)", "rev-vdW-DF2": -1.66, "RPBE": -1.69, "BEEF-vdW": -1.7, "r²SCAN+rVV10": -1.87}, {"member": "Ti at 1.0 and 4.7 Å in C54-TiSi₂(111)", "rev-vdW-DF2": -1.06, "RPBE": -1.09, "r²SCAN+rVV10": -1.16}, {"member": "Ti at 1.3 and 4.0 Å in Al₃Ti(110)", "rev-vdW-DF2": 0.02, "RPBE": 0.04, "BEEF-vdW": 0.0, "r²SCAN+rVV10": 0.01}, {"member": "Ti at 1.3 and 4.2 Å in γ-TiAl(110)"}, {"member": "W at 0.0 and 4.4 Å in W(110)", "rev-vdW-DF2": -1.26, "RPBE": -1.31, "BEEF-vdW": -1.36, "r²SCAN+rVV10": -1.36}, {"member": "W at 0.0 and 4.6 Å in W(100)", "rev-vdW-DF2": -1.53, "RPBE": -1.58, "BEEF-vdW": -1.64, "r²SCAN+rVV10": -1.53}, {"member": "W at 1.2 and 5.1 Å in tetragonal WSi₂(112)", "rev-vdW-DF2": -0.7, "RPBE": -0.68, "BEEF-vdW": -0.7, "r²SCAN+rVV10": -0.7}, {"member": "Zr at 1.1 and 4.6 Å in ZrSi₂(021)", "rev-vdW-DF2": -1.61, "RPBE": -1.59, "BEEF-vdW": -1.63, "r²SCAN+rVV10": -1.77}]}]}